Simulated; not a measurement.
{"formula": "PdPt4Ag", "space_group": "P4/mmm", "property": "Bader charges", "method": {"name": "r²SCAN, with Bader's analysis of the density", "program": "our DFT code", "known_error": "In our tests on over 100 crystals, our DFT code's and VASP's mean charges of an element differed by 0.01 e in the median, and by about 0.3 e at most, in perchlorates, where our DFT code's match a calculation with all the electrons."}, "notes": ["Sites are numbered by element in the order of the structure's list, and are given only where an element's atoms differ by 0.05 e or more.", "A Bader charge is not an oxidation state: in a salt it's usually smaller, and in an alloy it also counts how the atoms share the space.", "Our own script averages the atoms' charges, and gives any maximum of the density on a bond between two like atoms of a non-metal or metalloid to those atoms.", "Electrons between the atoms, as in an electride, count as an atom's unless the density has a maximum there.", "The values leave out spin–orbit coupling."], "caution": "The crystal's structure or ground state is in some doubt; see the notes after the results.", "values": {"mean_charges_e": {"Pd": 0.14, "Pt": -0.1, "Ag": 0.24}, "charges_of_unlike_sites_e": {"Pt1": -0.14, "Pt2": -0.05}, "mean_basin_volumes_Å3": {"Pd": 13.8, "Pt": 16.1, "Ag": 14.7}}, "structure": {"cell": {"a": 2.774, "c": 12.088}, "sites": [["Pd", "1a", 0, 0, 0], ["Pt", "2g", 0, 0, 0.3249], ["Pt", "2h", 0.5, 0.5, 0.1615], ["Ag", "1d", 0.5, 0.5, 0.5]], "relaxed_in": "r²SCAN", "starting_structure": "a calculated one from the Alexandria database"}, "ground_state": {"method": "r²SCAN", "program": "our DFT code", "energy_above_hull_meV_per_atom": 43, "magnetic_order": "ferromagnetic", "kind_of_order_is_decided_in_this_method": false}, "notes_on_the_results": {"notes": ["The remaining notes are on the crystal's structure and ground state.", "The magnetic order is undecided, since the lowest states are too close to rank with confidence. DFT often gives a metal weak moments that the real one lacks, so this one's may not be real."]}, "run_times": {"this_property": ["Our DFT code, r²SCAN single point with Bader charges (6 atoms, 900 k-points, spin-polarised): 90 s on 4 vCPUs (AMD EPYC)."]}}